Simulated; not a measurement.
{"formula": "FrMoF4", "space_group": "P4/mbm", "property": "band gap", "method": {"name": "HSE06, without phonons or spin–orbit coupling", "program": "dft", "known_error": "In our one test on a magnet of a 4d or 5d metal HSE06's gap was about 2 eV wider than the measured one, and in 44 magnetic insulators of 3d metals it missed by 0.7 eV on average."}, "notes": ["Excitations within a partly filled d shell can absorb light far below this gap.", "Spin–orbit coupling, which is left out, may change this gap.", "An atomic sphere holds only a third to three quarters of a 4d or 5d ion's spin.", "The remaining notes are on the crystal's structure and ground state.", "Nearly all the compounds of Fr from which the hull is built are copies of like elements' compounds, so a missing competing phase is likelier than usual.", "The gap in r²SCAN+U may be too narrow, but a U on Mo or W can also open a gap in a crystal that is really a metal.", "r²SCAN+U can choose the wrong magnetic order, or give one to a crystal that really has none."], "structure": {"cell": {"a": 5.702, "c": 6.933}, "sites": [["Fr", "2c", 0, 0.5, 0.5], ["Mo", "2a", 0, 0, 0], ["F", "4e", 0, 0, 0.2933], ["F", "4g", 0.1853, 0.6853, 0]], "relaxed_in": "r²SCAN+U (U = 2.7 eV on Mo)", "starting_structure": "a guess, made by putting other elements into another crystal's structure, with its cell estimated from like compounds, by learned potentials and a fit to DFT's volumes"}, "values": {"band_gap_eV": 3.63, "gap_type": "indirect", "valence_top_at": "X", "conduction_bottom_at": "Γ", "least_direct_gap_eV": 3.68, "least_direct_gap_at": "Γ", "band_gap_with_spin_orbit_eV": null, "sizes_of_the_largest_moments_within_atomic_spheres_μB": {"Mo": 1.7}}, "ground_state": {"method": "r²SCAN+U", "program": "dft", "energy_above_hull_meV_per_atom": 0, "band_gap_eV": 3.87, "band_gap_with_spin_orbit_eV": 3.85, "magnetic_order": "antiferromagnetic"}, "notes_on_the_results": {"notes": ["HSE06 with spin–orbit coupling isn't set up here for magnets. The change that the coupling makes in r²SCAN+U would leave a gap of 3.60 eV, but what it does to this partly filled shell there needn't hold in HSE06.", "The remaining notes are on the crystal's structure and ground state.", "The crystal's relaxation began in space group P2_1/c with 12 atoms in the primitive cell, and ended within 0.03 Å of the higher symmetry of space group P4/mbm."]}, "run_times": {"this_property": ["HSE06 single point with band energies (12 atoms, 36 k-points, bands at 7 k-points, spin-polarised): 28 s on 32 vCPUs (Intel Xeon).", "PBEsol+U single point (12 atoms, 12 k-points, spin-polarised): 12 s on 4 vCPUs (Intel Xeon).", "HSE06 single point (12 atoms, 36 k-points, spin-polarised): 12 s on 16 vCPUs (AMD EPYC).", "Together these used 19 vCPU-minutes."]}}